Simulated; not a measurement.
{"formula": "TlPt2Se3", "space_group": "P-3m1", "property": "orbital make-up of the electronic states", "method": {"name": "r²SCAN, with Löwdin's projections of the states", "program": "our DFT code", "known_error": "In our tests on 61 crystals, our DFT code and VASP agreed within 0.05 eV on a centre and 1 point on a share nine times in ten, but another choice of orbitals often changes a share by 10 to 60% of itself, and typically moves a centre by 0.1 eV, or by 0.3 for an early metal's d and 0.7 for a metal's p."}, "notes": ["Our DFT code projects the states on free atoms' orbitals, made orthogonal by Löwdin's method, and our own script averages over energy, so counts and shares are approximate.", "A shell's centre is the mean energy of the middle 80% of its filled states, over all its element's atoms, and its marks are the means around their 10% and 90% points. Its count includes its share of the bonds, so a formally empty shell has one too.", "Energies are from the valence-band top, and states are counted down to −12 eV, or −17 for Tl 6s, Tl 6p and Se 4p. A shell may have gaps between its marks, so its centre is a mean and needn't be a level. Weight in a distant band can pull a mark far out, and the centre too.", "The shares of the highest filled and the lowest empty state are means over any states that are degenerate with them. Those within 0.3 eV can differ, since a flatter band nearby can outweigh that state.", "The rest of the states lies in shells that aren't named, such as most elements' outer s, or in no orbital, as between the atoms. Most metals' empty p shells aren't projected on, so their neighbours' counts and shares take in part of that weight.", "These states are calculated without spin–orbit coupling, which would split Pt 5d, Se 4p and Tl 6p."], "caution": "The crystal's structure or ground state is in some doubt; see the notes after the results.", "structure": {"cell": {"a": 7.465, "c": 6.019}, "sites": [["Tl", "2d", "1/3", "2/3", 0.3448], ["Pt", "1a", 0, 0, 0], ["Pt", "3e", 0.5, 0, 0], ["Se", "6i", 0.1695, 0.8305, 0.7916]], "relaxed_in": "r²SCAN", "starting_structure": "a calculated one from the Materials Project"}, "values": {"filled_shells": {"Tl 6s": {"electrons_per_atom": 1.9, "centre_eV": -5.12, "lower_mark_eV": -6.9, "upper_mark_eV": -1.0}, "Tl 6p": {"electrons_per_atom": 1.1, "centre_eV": null, "lower_mark_eV": null, "upper_mark_eV": -1.2}, "Pt 5d": {"electrons_per_atom": 8.7, "centre_eV": -3.3, "lower_mark_eV": -5.6, "upper_mark_eV": -1.4}, "Se 4p": {"electrons_per_atom": 4.3, "centre_eV": -3.48, "lower_mark_eV": -6.1, "upper_mark_eV": -0.9}}, "shares_within_0.3_eV_of_the_valence_band_top_percent": {"Se 4p": 49, "Pt 5d": 25, "Tl 6s": 18, "Tl 6p": 4, "the rest": 5}, "shares_within_0.3_eV_of_the_conduction_band_bottom_percent": {"Se 4p": 37, "Pt 5d": 31, "Tl 6p": 20, "Tl 6s": 2, "the rest": 10}, "shares_of_the_highest_filled_state_percent": {"Se 4p": 46, "Tl 6s": 26, "Pt 5d": 22, "Tl 6p": 2, "the rest": 4}, "shares_of_the_lowest_empty_state_percent": {"Pt 5d": 38, "Se 4p": 26, "Tl 6p": 23, "the rest": 14}}, "ground_state": {"method": "r²SCAN", "program": "our DFT code", "energy_above_hull_meV_per_atom": 0, "magnetic_order": "none"}, "notes_on_the_results": {"notes": ["Part of Tl 6p lies far down, among the s bands, which pull its lower mark down to −12.4 eV, and can pull its centre too, which comes out at −3.91 eV, so neither is given as a value.", "The remaining notes are on the crystal's structure and ground state.", "Without spin–orbit coupling, a narrow gap in r²SCAN of a compound of Sb, Te, Hg or Tl can be too wide as well as too narrow."]}, "run_times": {"this_property": ["Our DFT code, r²SCAN single point with density of states (12 atoms, 5×5×5 k-mesh, 9×9×9 k-mesh for the density of states): 20 s on 16 vCPUs (AMD EPYC)."]}}